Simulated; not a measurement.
{"formula": "LiRa3IrO6", "space_group": "C2/c", "property": "effective masses", "method": {"name": "r²SCAN without spin–orbit coupling or phonons, as the bare bands' conductivity masses, averaged over each edge's carriers at 300 K", "program": "The DFT code and BoltzTraP2 26.3.1"}, "notes": ["A carrier's mass is the harmonic mean over directions.", "The distance to the next band is the least at one k-point, among the states within 0.1 eV of the edge.", "Spin–orbit coupling on its heavy atoms can change the masses markedly.", "The moments are held in their order, which a real crystal may have lost at 300 K. Another order, even of nearly the same energy, can halve or double a heavy mass.", "Coordinates of k are in the reciprocal axes of the conventional cell.", "The remaining notes are on the crystal's structure and ground state.", "Nearly all the compounds of Ra from which the hull is built are copies of like elements' compounds, so a missing competing phase is likelier than usual.", "The ground state's two gaps alone don't show whether spin–orbit coupling has inverted the bands.", "With spin–orbit coupling a gap in r²SCAN is usually too narrow, unless the bands are inverted, so it needn't be nearer the real one than the gap without.", "The magnetic orders were compared without spin–orbit coupling, which is strong on Ir, and can change which is lowest.", "r²SCAN can choose the wrong magnetic order, or give one to a crystal that really has none."], "caution": "Some of these results are doubtful; see the notes after them.", "structure": {"cell": {"a": 10.001, "b": 10.431, "c": 7.041, "beta": 95.24}, "sites": [["Li", "4e", 0, 0.7378, 0.25], ["Ra", "4e", 0, 0.395, 0.25], ["Ra", "8f", 0.1752, 0.0701, 0.3933], ["Ir", "4c", 0.25, 0.25, 0], ["O", "8f", 0.0708, 0.1644, 0.0328], ["O", "8f", 0.139, 0.4032, 0.904], ["O", "8f", 0.2342, 0.1867, 0.7403]], "relaxed_in": "r²SCAN", "starting_structure": "a guess, made by putting other elements into another crystal's structure, with its cell estimated from like compounds, by learned potentials and a fit to DFT's volumes"}, "values": {"electron_mass_mₑ": 10, "electron_masses_by_direction_mₑ": {"at 2° from the normal to the ab plane": 5.4, "along b": 17, "at 2° from a": 22}, "electron_density_of_states_mass_mₑ": 7.4, "effective_density_of_conduction_states_at_300_K_per_cm3": 5e+20, "conduction_bottom_at": "zone-boundary point k = (0.5, 0.5, 0)", "distance_to_the_next_conduction_band_of_its_spin_eV": 0.01, "hole_mass_mₑ": 18, "hole_masses_by_direction_mₑ": {"at 17° from [101]": 11, "at 2° from [10−1]": 24, "along b": 27}, "hole_density_of_states_mass_mₑ": 10, "effective_density_of_valence_states_at_300_K_per_cm3": 8.2e+20, "valence_top_at": "zone-boundary point k = (0.5, 0.5, −0.5)", "distance_to_the_next_valence_band_of_its_spin_eV": 0.26}, "ground_state": {"method": "r²SCAN", "program": "dft", "energy_above_hull_meV_per_atom": 0, "magnetic_order": "antiferromagnetic", "kind_of_order_is_decided_in_this_method": false}, "notes_on_the_results": {"notes": ["The gap of these bands, 0.39 eV, is well under HSE06's, 1.58, but HSE06 can overstate the gaps of such compounds, so either may be the nearer.", "The real crystal may be a metal, without these band edges.", "The remaining notes are on the crystal's structure and ground state.", "The crystal's relaxation began in space group R-3c with 22 atoms in the primitive cell, and didn't keep that symmetry.", "The magnetic order is undecided, since the lowest states are too close to rank with confidence.", "The gap depends on the order: in r²SCAN and on the same k-points, another state, with a net moment of 2.0 μB per formula unit, has a gap that is 0.28 eV narrower.", "Against the structure on which the magnetic orders were first compared, the lowest one's relaxation strains the crystal by up to 1.8% and shifts atoms by up to 0.13 Å.", "Without a U, the gap in r²SCAN of a compound with moments on an open d shell can be several times too narrow.", "By the formula's charges, its Ir has four 5d electrons, and in an octahedron spin–orbit coupling usually leaves such an ion with no moment (J = 0). So the real crystal may well have no moments on Ir, and no order of them. In our tests K₂OsBr₆ and Ba₂YIrO₆ kept their moments even with the coupling, though both are really non-magnetic (Warzanowski et al., doi:10.1103/PhysRevB.108.125120, 2023; and Hammerath et al., arXiv:1707.06027, 2017)."], "on_the_method": {"known_error": "We have no test on magnets or on bands as narrow as its electrons' and holes', whose masses depend strongly on the functional, and whose real carriers often hop as small polarons."}}, "run_times": {"this_property": ["r²SCAN single point with band energies, 4 runs (22 atoms, 120 k-points, spin-polarised): from 2.5 min (bands at 74 k-points) to 6.1 min (bands at 320 k-points) on 16 vCPUs (Intel Xeon), summing to 19 min.", "BoltzTraP2, band interpolation and Boltzmann transport (22 atoms, 8 bands, 335 irreducible k-points): 5 s on 4 vCPUs (Intel Xeon).", "Together these used 5.0 vCPU-hours."]}}